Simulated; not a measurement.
{"formula": "La2CuAu3", "space_group": "Pmm2", "property": "optical response and colour of a metal", "method": {"name": "r²SCAN", "program": "dft", "known_error": "In our tests on 21 metals, its reflectance near 633 nm missed the measured one by 4 percentage points in the median, but by 19 to 28 in copper, TiN and AuAl₂, and in an earlier test by 38 in VN."}, "notes": ["The spectrum is that of independent particles, without local fields or spin–orbit coupling. The free electrons' damping isn't calculated, but taken as 0.1 eV. The transitions between bands are smeared by 0.1 eV, and their lifetimes, which would smooth peaks and dips, are left out.", "A reflectance is a flat surface's at normal incidence, and the colour is that of its mirror reflection in daylight. They and ε are means over polarisations. The film is free-standing and has that mean ε, and the sunlight is AM1.5G. The sphere is far smaller than the wavelength, and a value for a range is a mean over photon energy.", "r²SCAN puts the filled d bands of Au too high, so any transitions from them begin too low, in a true metal by some tenths of an eV. r²SCAN misplaces the f levels of La, so the transitions from or to them are unreliable.", "The lowest plasmon is taken as the first energy at which ε₁ rises through zero with an ε₂ under 2, or under 5 if that zero is sharp. The strongest peak of energy loss can lie far higher. Over 8 eV ε₁ often grazes zero, so the plasmon can be many eV wide, and another zero could have counted. Its energy hasn't been tested against measurement."], "values": {"unscreened_plasma_energy_of_free_electrons_eV": 4.6, "least_unscreened_plasma_energy_over_polarisations_eV": 3.95, "polarisation_of_plasmon_and_onset": "along c", "lowest_plasmon_eV": 11.42, "interband_onset_eV": null, "reflectance_percent": {"450 nm": 42, "550 nm": 47, "633 nm": 67, "650 nm": 70}, "permittivity_at_633_nm": {"ε1": -8.4, "ε2": 7.2}, "interband_ε2": {"0.5 eV": 60, "0.75 eV": 47, "1 eV": 38, "1.25 eV": 32, "1.5 eV": 20, "2 eV": 6.6, "3 eV": 6.8, "5 eV": 5.9}, "plasmonic_quality_−ε1/ε2_at_633_nm": 1.2, "colour_CIELAB": {"L*": 77, "a*": 9, "b*": 10, "C*": 14}, "sunlight_absorbed_by_an_opaque_piece_percent": 36, "daylight_through_a_10_nm_film_percent": 47, "width_of_hyperbolic_range_eV": 0.0, "absorption_of_a_small_sphere_in_water_um2_per_um3": {"400 to 700 nm": 30, "700 to 1350 nm": 4.2}, "mean_interband_ε2_from_800_to_2500_nm": 38}, "structure": {"cell": {"a": 3.819, "b": 4.582, "c": 8.077}, "sites": [["La", "1a", 0, 0, 0], ["La", "1b", 0, 0.5, 0.4958], ["Cu", "1c", 0.5, 0, 0.3246], ["Au", "1c", 0.5, 0, 0.6426], ["Au", "1d", 0.5, 0.5, 0.1808], ["Au", "1d", 0.5, 0.5, 0.837]], "relaxed_in": "r²SCAN", "starting_structure": "a calculated one from the Open Quantum Materials Database"}, "ground_state": {"method": "r²SCAN", "program": "dft", "energy_above_hull_meV_per_atom": 0, "magnetic_order": "none"}, "notes_on_the_results": {"notes": ["The free electrons' plasma energy is 4.60 eV (4.0 along a, 4.8 along b and 4.9 along c). The plasmon is given for light polarised along c, where the crystal conducts best. That polarisation's ε₁ first rises through zero at 3.53 eV, but with an ε₂ of 6.4 that is too damped to count as a plasmon. The lowest zero that is sharp, or has little loss, is the plasmon at 11.42 eV.", "Up to 8 eV, the mean ε₂ of the transitions between bands has a local peak of 8.3 at 5.9 eV. For light polarised along c, the ε₂ of the transitions between bands is already over 1 at 0.3 eV, the lowest energy that is looked at, so no onset is given. A clear window, in which it stays under 1 just above the plasmon, is looked for only where the plasmon lies under 5 eV.", "At 633 nm, by axis, ε is −5.7 + 7.0i along a, −10 + 7.7i along b and −9.3 + 6.8i along c. Depending on the polarisation, it reflects 59% along a, 72% along b and 71% along c, a contrast of 13 points.", "The absorption of a small sphere of it in water has no strong, clear peak between 0.5 and 5 eV. The sphere's plasmon needs ε₁ near −3.5 and a small ε₂.", "From 5.11 eV to 5.91 eV, ε₁ is negative for one polarisation and positive for another, and that is the widest of several such stretches. But to count as hyperbolic it has to be larger in size than ε₂ in both, and no such range is 0.05 eV wide. Within that stretch it comes nearest at 5.80 eV, where ε is −0.86 + 5.6i along a, 1.2 + 8.3i along b and 2.2 + 8.9i along c."]}, "run_times": {"this_property": ["r²SCAN single point with independent-particle optics (6 atoms, 432 k-points, 216-point k-mesh for the optics, 116 bands, k·p interpolation between the k-points): 1.9 min on 4 vCPUs (AMD EPYC)."]}}